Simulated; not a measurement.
{"formula": "Ag4In3Sn2", "space_group": "C2/m", "property": "Mössbauer parameters", "of": {"nucleus": "119Sn"}, "method": {"name": "r²SCAN", "program": "dft", "known_error": "In our tests its isomer shifts missed 27 measured ones by 0.12 mm/s on average, and its splittings were typically a quarter off, and too large for tin(II)."}, "notes": ["The parameters are for atoms at rest. Velocities are for the γ ray of 23.87 keV. The splitting has the sign of eQVzz, for the excited level's tabulated quadrupole moment Q of −132 mb (Stone, IAEA, INDC(NDS)-0833, 2021).", "The isomer shift is against CaSnO₃ or SnO₂, from the density at the nucleus by a straight line that is fitted to the measured shifts of 27 sites. How well it ranks similar crystals hasn't been tested.", "Spin–orbit coupling is left out, which can move the gradients at and beside In and Sn. In our tests it moved some heavy elements' by next to nothing, and Bi's in Bi₂Se₃ by over half.", "The remaining notes are on the crystal's structure and ground state.", "r²SCAN puts grey tin, the reference for Sn, about 0.1 eV per atom too far below white tin, the metal (against the real difference in Mehl et al., arXiv:2010.07168). So a metal's formation energy can be about 0.1 eV too high for each Sn atom, as our fit to measured intermetallics also finds, with a wide scatter. That changes its energy above the hull only where elemental Sn is a competing phase."], "structure": {"cell": {"a": 9.882, "b": 4.558, "c": 9.65, "beta": 106.77}, "sites": [["Ag", "4i", 0.1086, 0, 0.6271], ["Ag", "4i", 0.353, 0, 0.8655], ["In", "2a", 0, 0, 0], ["In", "4i", 0.3757, 0, 0.5678], ["Sn", "4i", 0.3452, 0, 0.1752]], "relaxed_in": "r²SCAN", "starting_structure": "a calculated one from the Alexandria database"}, "values": {"sites": {"Sn": {"isomer_shift_mm_per_s": 2.48, "quadrupole_splitting_mm_per_s": 0.59, "Vzz_1e21_V_per_m2": -7.01, "asymmetry": 0.33, "Vzz_axis": "along b"}}}, "ground_state": {"method": "r²SCAN", "program": "dft", "energy_above_hull_meV_per_atom": 112, "magnetic_order": "none"}, "notes_on_the_results": {"notes": ["By Löwdin's projections, Sn's valence shell holds 1.61 s and 2.75 p electrons, of which the p orbital along the axis of Vzz holds 1.01 electrons, and the two across it 0.87 each on average. These counts move charge from anions to cations, so they compare only between sites with like neighbours, and to about 0.03 electron. In our tests an imbalance of under 0.2 electron followed the gradient poorly. In a few test crystals an s electron was worth about +3.6 mm/s of shift, and a p electron −0.4."]}, "run_times": {"this_property": ["r²SCAN single point with electric field gradients, 2 runs (9 atoms): 17 s (960 k-points) and 56 s (1,944 k-points) on 16 vCPUs.", "r²SCAN single point (9 atoms, 480 k-points): 15 s on 16 vCPUs (AMD EPYC).", "Together these used 23 vCPU-minutes."]}}